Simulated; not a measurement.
{"formula": "CuNiTeO6", "space_group": "P4_2nm", "property": "magnetic ground state among collinear orders", "method": {"name": "r²SCAN+U (U = 3 eV on Cu and 2.4 eV on Ni)", "program": "dft", "known_error": "On oxides and halides with a U in our tests, it told rightly whether a magnet has a net moment or is an antiferromagnet in 158 of 184, missed measured ordered moments by 0.3 μB on average, and gave an order to 10 of 11 that really have none. Its competing phases and elements may have used one too. Put on one zero, their energies agreed within 0.13 meV per atom in nine of ten, but about one magnetic run in fifty ended in another state."}, "notes": ["The moments are spins alone, and a site's is that within a sphere whose radius is about 0.4 of its atom's shortest bond.", "A label such as O1 counts that element's sites, in the structure's order.", "The values with spin–orbit coupling rest on a further run, with no atom moved and the spins started along c. All the others leave it out."], "caution": "Some of these results are doubtful; see the notes after them.", "values": {"magnetic_order": "ferrimagnetic", "kind_of_order_is_decided_in_this_method": true, "net_moment_μB_per_formula_unit": 1.0, "magnetisation_T": 0.13, "site_moments_μB": {"Cu": 0.99, "Ni": -1.03, "O1": 0.16, "O2": 0.18, "O3": 0.18}, "spin_polarisation_at_fermi_level_percent": -100, "whole_band_gap_of_the_insulating_spin_eV": 2.5, "with_spin_orbit": {"sizes_of_spin_moments_μB": {"Cu": 0.99, "Ni": 1.03, "O": 0.17}, "net_spin_moment_μB_per_formula_unit": 1.0}, "without_it_on_the_same_k_points": {"sizes_of_spin_moments_μB": {"Cu": 0.99, "Ni": 1.03, "O": 0.17}, "net_spin_moment_μB_per_formula_unit": 1.0}, "list_of_orders": [{"order": "the ground state's order (spins opposed in all of the Cu–Ni pairs at 2.95 Å, all at 3.55 Å and none of the Cu–Cu pairs at 4.56 Å)", "energy_meV_per_magnetic_atom": -90}, {"order": "spins opposed in none of the Cu–Ni pairs at 2.95 Å, half at 3.55 Å and all of the Cu–Cu pairs at 4.56 Å", "energy_meV_per_magnetic_atom": -86}, {"order": "spins opposed in all of the Cu–Ni pairs at 2.95 Å, half at 3.55 Å and all of the Cu–Cu pairs at 4.56 Å", "energy_meV_per_magnetic_atom": -68}, {"order": "parallel spins", "energy_meV_per_magnetic_atom": 0}]}, "structure": {"cell": {"a": 4.531, "c": 8.925}, "sites": [["Cu", "2a", 0, 0, 0], ["Ni", "2a", 0, 0, 0.3333], ["Te", "2a", 0, 0, 0.6682], ["O", "4c", 0.1946, 0.1946, 0.8312], ["O", "4c", 0.1905, 0.1905, 0.4994], ["O", "4c", 0.1952, 0.1952, 0.1696]], "relaxed_in": "r²SCAN+U (U = 3 eV on Cu and 2.4 eV on Ni)", "starting_structure": "a calculated one from the Alexandria database"}, "ground_state": {"method": "r²SCAN+U", "program": "dft", "energy_above_hull_meV_per_atom": 102}, "notes_on_the_results": {"notes": ["By their coarse meshes of k-points, the list's energies can be several meV off.", "The polarisation is averaged over about 0.1 eV, and is negative since it favours the minority spin.", "Spins are opposed in all of the Cu–Ni pairs at 2.97 Å and in all at 3.53 Å.", "This is the lowest state found from 15 collinear starts. The list's distances and energies, per Cu or Ni atom, are from rougher runs with fewer k-points, on the structure relaxed from parallel spins. With the two compared states relaxed and with the full k-points, this state lies 96 meV per Cu or Ni atom below parallel spins. The list leaves out further states, from −67 up.", "The electrons with a U may settle in several states, and this is the lowest that a search found in this cell.", "It is a half-metal, with its gap in the majority spin.", "The crystal comes out as a metal with its U, which suits insulators: a U favours moments, and an order of charges or orbitals that would open a gap can be missed."]}}